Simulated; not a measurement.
{"formula": "La3Pd4Zn4", "space_group": "Immm", "property": "shifts of the vibrations at Γ with pressure", "method": {"name": "harmonic modes at Γ, from force constants by perturbation theory in r²SCAN, in cells with 2% less and more volume, with the shape and atoms relaxed", "program": "The DFT code, with our own scripts for the modes and their slopes", "known_error": "In our only test on a metal, Sb, the slope was nearly twice the measured one, while in 14 insulators without moments, half of 62 measured slopes, all under 10 cm⁻¹ per GPa, were met within 0.4."}, "notes": ["A Grüneisen parameter is −d ln ν/d ln V, and a slope is that times the frequency over the bulk modulus, both at zero pressure and 0 K.", "Under 50 cm⁻¹ neither a Grüneisen parameter nor a slope counts as a value, since a small error in the forces can change them much.", "In our tests, two codes' Grüneisen parameters differed by up to 0.15 for lines above 170 cm⁻¹, and mostly by up to 0.4 for those from 90 to 150, and none under 90 was compared. For a line near 90 cm⁻¹ that pressure softens fast, they were −5.9 and −4.4.", "In our tests on 20 non-magnetic metals in r²SCAN, 1.5 times the k-points along each axis changed the highest line's Grüneisen parameter by 3% or less in 18, and by 10 and 14% in the other two.", "The k-points can move a metal's low modes far: in our tests a denser mesh raised one by half in one metal, and made a large imaginary one real in another."], "caution": "Some of these results are doubtful; see the notes after them.", "values": {"highest_mode_slope_cm-1_per_GPa": 3.7, "highest_mode_gruneisen_parameter": 1.71, "least_gruneisen_parameter_of_modes_from_50_cm-1": 0.4, "modes": [{"frequency_cm-1": 48, "symmetry": "B2g", "allowed_in": "Raman", "gruneisen_parameter": null, "slope_cm-1_per_GPa": null, "kinetic_energy_and_motion": "La 40%, Zn 37%, Pd 23%"}, {"frequency_cm-1": 54, "symmetry": "B3g", "allowed_in": "Raman", "gruneisen_parameter": 3.7, "slope_cm-1_per_GPa": 2.3, "kinetic_energy_and_motion": "Zn 48%, La 43%"}, {"frequency_cm-1": 61, "symmetry": "B3u", "allowed_in": "infrared", "gruneisen_parameter": 1.9, "slope_cm-1_per_GPa": 1.3, "kinetic_energy_and_motion": "La 86%"}, {"frequency_cm-1": 73, "symmetry": "B2u", "allowed_in": "infrared", "gruneisen_parameter": 0.4, "slope_cm-1_per_GPa": 0.3, "kinetic_energy_and_motion": "Pd 67%, Zn 21%"}, {"frequency_cm-1": 74, "symmetry": "Ag", "allowed_in": "Raman", "gruneisen_parameter": 2.2, "slope_cm-1_per_GPa": 1.9, "kinetic_energy_and_motion": "Pd 70%, La 23%"}, {"frequency_cm-1": 76, "symmetry": "B1u", "allowed_in": "infrared", "gruneisen_parameter": 1.9, "slope_cm-1_per_GPa": 1.7, "kinetic_energy_and_motion": "La 88%"}, {"frequency_cm-1": 77, "symmetry": "B3g", "allowed_in": "Raman", "gruneisen_parameter": 1.6, "slope_cm-1_per_GPa": 1.4, "kinetic_energy_and_motion": "Pd 65%, Zn 20%, La 16%"}, {"frequency_cm-1": 80, "symmetry": "B1g", "allowed_in": "Raman", "gruneisen_parameter": 1.9, "slope_cm-1_per_GPa": 1.8, "kinetic_energy_and_motion": "Pd 100%"}, {"frequency_cm-1": 86, "symmetry": "B3u", "allowed_in": "infrared", "gruneisen_parameter": 1.9, "slope_cm-1_per_GPa": 1.9, "kinetic_energy_and_motion": "Pd 79%"}, {"frequency_cm-1": 89, "symmetry": "Ag", "allowed_in": "Raman", "gruneisen_parameter": 0.9, "slope_cm-1_per_GPa": 1.0, "kinetic_energy_and_motion": "Zn 54%, Pd 37%"}, {"frequency_cm-1": 96, "symmetry": "B2u", "allowed_in": "infrared", "gruneisen_parameter": 2.6, "slope_cm-1_per_GPa": 2.9, "kinetic_energy_and_motion": "Pd 52%, La 47%"}, {"frequency_cm-1": 99, "symmetry": "B2g", "allowed_in": "Raman", "gruneisen_parameter": 1.6, "slope_cm-1_per_GPa": 1.8, "kinetic_energy_and_motion": "La 56%, Pd 34%"}, {"frequency_cm-1": 101, "symmetry": "B2u", "allowed_in": "infrared", "gruneisen_parameter": 1.9, "slope_cm-1_per_GPa": 2.2, "kinetic_energy_and_motion": "La 62%, Zn 38%"}, {"frequency_cm-1": 103, "symmetry": "B1u", "allowed_in": "infrared", "gruneisen_parameter": 1.8, "slope_cm-1_per_GPa": 2.1, "kinetic_energy_and_motion": "Pd 51%, Zn 39%"}, {"frequency_cm-1": 109, "symmetry": "B1u", "allowed_in": "infrared", "gruneisen_parameter": 2.1, "slope_cm-1_per_GPa": 2.7, "kinetic_energy_and_motion": "Pd 50%, La 48%"}, {"frequency_cm-1": 113, "symmetry": "B3u", "allowed_in": "infrared", "gruneisen_parameter": 2.2, "slope_cm-1_per_GPa": 2.9, "kinetic_energy_and_motion": "La 63%, Pd 29%"}, {"frequency_cm-1": 114, "symmetry": "B3g", "allowed_in": "Raman", "gruneisen_parameter": 2.9, "slope_cm-1_per_GPa": 3.8, "kinetic_energy_and_motion": "Pd 73%, La 19%"}, {"frequency_cm-1": 122, "symmetry": "B2u", "allowed_in": "infrared", "gruneisen_parameter": 3.0, "slope_cm-1_per_GPa": 4.3, "kinetic_energy_and_motion": "Zn 41%, Pd 34%, La 25%"}, {"frequency_cm-1": 122, "symmetry": "Ag", "allowed_in": "Raman", "gruneisen_parameter": 2.4, "slope_cm-1_per_GPa": 3.4, "kinetic_energy_and_motion": "Pd 71%, La 22%"}, {"frequency_cm-1": 125, "symmetry": "B3g", "allowed_in": "Raman", "gruneisen_parameter": 1.7, "slope_cm-1_per_GPa": 2.5, "kinetic_energy_and_motion": "Zn 45%, Pd 35%, La 20%"}, {"frequency_cm-1": 135, "symmetry": "B1u", "allowed_in": "infrared", "gruneisen_parameter": 2.3, "slope_cm-1_per_GPa": 3.6, "kinetic_energy_and_motion": "Pd 46%, Zn 44%"}, {"frequency_cm-1": 138, "symmetry": "Ag", "allowed_in": "Raman", "gruneisen_parameter": 2.3, "slope_cm-1_per_GPa": 3.8, "kinetic_energy_and_motion": "Zn 43%, La 37%, Pd 20%"}, {"frequency_cm-1": 140, "symmetry": "B1g", "allowed_in": "Raman", "gruneisen_parameter": 1.9, "slope_cm-1_per_GPa": 3.2, "kinetic_energy_and_motion": "Zn 100%"}, {"frequency_cm-1": 140, "symmetry": "Au", "allowed_in": "neither Raman nor infrared", "gruneisen_parameter": 1.9, "slope_cm-1_per_GPa": 3.0, "kinetic_energy_and_motion": "Zn 100%"}, {"frequency_cm-1": 176, "symmetry": "B2u", "allowed_in": "infrared", "gruneisen_parameter": 1.86, "slope_cm-1_per_GPa": 3.8, "kinetic_energy_and_motion": "Zn 76%, La 16%"}, {"frequency_cm-1": 177, "symmetry": "B3g", "allowed_in": "Raman", "gruneisen_parameter": 1.91, "slope_cm-1_per_GPa": 3.9, "kinetic_energy_and_motion": "Zn 80%, Pd 18%"}, {"frequency_cm-1": 178, "symmetry": "B3u", "allowed_in": "infrared", "gruneisen_parameter": 2.24, "slope_cm-1_per_GPa": 4.6, "kinetic_energy_and_motion": "Zn 54%, Pd 45%"}, {"frequency_cm-1": 179, "symmetry": "Ag", "allowed_in": "Raman", "gruneisen_parameter": 1.61, "slope_cm-1_per_GPa": 3.4, "kinetic_energy_and_motion": "Zn 89%"}, {"frequency_cm-1": 182, "symmetry": "B2g", "allowed_in": "Raman", "gruneisen_parameter": 2.37, "slope_cm-1_per_GPa": 5.0, "kinetic_energy_and_motion": "Zn 53%, Pd 43%"}, {"frequency_cm-1": 186, "symmetry": "B1u", "allowed_in": "infrared", "gruneisen_parameter": 1.71, "slope_cm-1_per_GPa": 3.7, "kinetic_energy_and_motion": "Zn 84%"}], "bulk_modulus_GPa": 86, "percent_change_of_axes_for_1_percent_of_volume": {"a": 0.25, "b": 0.4, "c": 0.35}}, "structure": {"cell": {"a": 4.198, "b": 7.426, "c": 14.443}, "sites": [["La", "2a", 0, 0, 0], ["La", "4j", 0.5, 0, 0.3697], ["Pd", "4h", 0, 0.1981, 0.5], ["Pd", "4i", 0, 0, 0.2162], ["Zn", "8l", 0, 0.3103, 0.3272]], "relaxed_in": "r²SCAN", "starting_structure": "a calculated one from the Materials Project"}, "ground_state": {"method": "r²SCAN", "program": "dft", "energy_above_hull_meV_per_atom": 0, "magnetic_order": "none"}, "notes_on_the_results": {"notes": ["If it's really a metal, free electrons largely hide the infrared lines.", "A separate calculation of its harmonic spectrum, by frozen waves, found no imaginary mode at its own wavevectors."]}, "run_times": {"this_property": ["r²SCAN relaxation in a fixed cell, 6 runs (11 atoms, 432 k-points): from 12 s (1 step) to 24 s (4 steps) on 16 vCPUs (AMD EPYC), summing to 1.8 min.", "r²SCAN DFPT Γ-point phonons with their ground state, 3 runs (11 atoms, 432 k-points): 35 to 44 min each on 16 vCPUs (AMD EPYC), summing to 2.0 h.", "Together these used 33 vCPU-hours."]}}